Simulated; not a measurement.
{"formula": "Ga2O3", "space_group": "C2/m", "property": "effective masses", "method": {"name": "r²SCAN without spin–orbit coupling or phonons, as the bare bands' conductivity masses, averaged over each edge's carriers at 300 K", "program": "The DFT code and BoltzTraP2 26.3.1"}, "notes": ["A carrier's mass is the harmonic mean over directions.", "The distance to the next band is the least at one k-point, among the states within 0.1 eV of the edge.", "Coordinates of k are in the reciprocal axes of the conventional cell.", "The remaining notes are on the crystal's structure and ground state.", "The gap in r²SCAN is typically 20 to 30% too narrow, by our tests."], "caution": "Some of these results are doubtful; see the notes after them.", "values": {"electron_mass_mₑ": 0.27, "electron_masses_by_direction_mₑ": {"along c": 0.26, "normal to the bc plane": 0.27, "along b": 0.27}, "electron_density_of_states_mass_mₑ": 0.26, "effective_density_of_conduction_states_at_300_K_per_cm3": 3.4e+18, "conduction_bottom_at": "Γ", "distance_to_the_next_conduction_band_eV": 3.26, "hole_mass_mₑ": 3.5, "hole_masses_by_direction_mₑ": {"at 19° from c": 2.4, "at 19° from the normal to the bc plane": 3.6, "along b": 6.3}, "hole_density_of_states_mass_mₑ": 7.6, "effective_density_of_valence_states_at_300_K_per_cm3": 5.2e+20, "valence_top_at": "near k = (1, 0.1, −0.5)", "distance_to_the_next_valence_band_eV": 0.18}, "measured": ["The measured electron mass is 0.28 mₑ (quoted by Barbosa et al., arXiv:1908.09569, 2019).", "Measured: electron mass 0.28 m_e (β, isotropic average, n-type, optical Hall effect).", "Measured: electron mass 0.284 m_e (β, single crystal, 300 K, isotropic, no detectable anisotropy, n-type, optical Hall effect).", "Measured: electron mass 0.28 m_e (β, single crystal, approximate).", "Measured: electron mass 0.28 m_e (β).", "Measured: electron mass 0.28 m_e (beta, monoclinic)."], "structure": {"cell": {"a": 12.257, "b": 3.039, "c": 5.808, "beta": 103.8}, "sites": [["Ga", "4i", 0.0905, 0, 0.2948], ["Ga", "4i", 0.3413, 0, 0.1855], ["O", "4i", 0.1642, 0, 0.6091], ["O", "4i", 0.1733, 0, 0.0635], ["O", "4i", 0.4963, 0, 0.7562]], "relaxed_in": "r²SCAN", "starting_structure": "a measured one from the Crystallography Open Database"}, "ground_state": {"method": "r²SCAN", "program": "dft", "energy_above_hull_meV_per_atom": 0, "magnetic_order": "none"}, "notes_on_the_results": {"on_the_method": {"known_error": "We have no test on bands as narrow as its holes', whose masses depend strongly on the functional, and whose real carriers often hop as small polarons, while in our tests the electrons' masses of 12 semiconductors were 8% off HSE06's."}}, "run_times": {"this_property": ["r²SCAN single point with band energies, 2 runs (10 atoms, 96 k-points): 4 s (bands at 1 k-point) and 21 s (bands at 144 k-points) on 4 vCPUs (AMD EPYC).", "r²SCAN single point with band energies, 4 runs (10 atoms, 96 k-points): from 5 s (bands at 295 k-points) to 9 s (bands at 320 k-points) on 16 vCPUs, summing to 26 s.", "BoltzTraP2, band interpolation and Boltzmann transport (10 atoms, 4 bands, 663 irreducible k-points): 15 s on 4 vCPUs (AMD EPYC).", "Together these used 9.6 vCPU-minutes."]}}